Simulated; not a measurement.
{"molecule": "GaCl(NMe2)2", "what": "The cross section and rate for the ionisation of chlorobis(dimethylamido)gallium by electrons, with its polarisability, in the gas", "formula": "C4H12ClGaN2", "ligands": {"NMe2": "dimethylamido"}, "about": "Each species is calculated as one molecule in vacuum, in its lowest form found. Molecules are chosen to fill series, and some have never been made.", "series": ["The ions of MCl(NMe2)2, in the gas", "The ions of Ga(NMe2)2X, in the gas", "The ions of GaClX2, in the gas", "The ions of GaCl₃₋ₙ(NMe2)ₙ, in the gas", "The ions of GaCl(NMe2)ₙ, in the gas"], "method": {"structure": "The lowest form found of the neutral, a singlet, from starts that the learned potential OrbMol-v2 proposed. It was relaxed in ωB97X-D3(BJ), in PySCF.", "cross_section": "The binary-encounter-Bethe (BEB) model of Kim and Rudd (Phys. Rev. A 50, 3954), a formula with no fitted constant, on the binding and kinetic energies of Hartree–Fock orbitals from PySCF 2.15.1. Those are in def2-TZVP. The level with the largest share (99%) of the orbital that ωB97X-D3(BJ)'s ion lacks is moved to ωB97M-V's vertical ionisation energy, as is any that lies above that, and the others keep Hartree–Fock's energies, which are often too deep. The rates depend strongly on those levels, so they're rougher than the peak. It's the total over all the ions that a collision gives, but leaves out excitation followed by autoionisation. Orbitals of like energies are listed together. Atoms beyond Ne have that basis uncontracted, and SBKJC core potentials, after Huo and Kim (Chem. Phys. Lett. 319, 576). Ionisation from those cores is left out.", "on_G₀W₀'s_levels": "The same sum, on ωB97X-D3(BJ)'s orbitals in that basis, with their binding energies from PySCF's G₀W₀ (density-fitted, by analytic continuation), and with no level moved. Each estimates a band of the photoelectron spectrum, without spin–orbit coupling, though beyond about 20 eV a real band often breaks up into satellites. Levels that DFT puts deeper than 40 eV only keep DFT's energies, and are marked so. A level's make-up is Löwdin's, in the free atoms' orbitals.", "dipole_and_polarisability": "ωB97M-V without its VV10 term, in PySCF, with all electrons in x2c-TZVPPall and diffuse functions. The polarisability is the electronic part alone, from the dipole in small static fields."}, "checks_against_measurements": ["On 13 measured peak cross sections of main-group molecules (etchants, CO2 and halides of Si, Ga, Ge and Sn), BEB on Hartree–Fock's levels is off by a mean of 1.54 Å² (20.6%), and it misses the limits that were set beforehand (20% in values, 50% in their differences, and 85% of those with the right sign). Its mean signed error is -9.8%, and its largest is 3.71 Å². Its differences between related molecules are 38% off, and 10 of the 11 that are clearly not zero have the right sign. On those 13, BEB on G₀W₀'s levels is off by 22.7%, and misses the limits too. On 7 more (alcohols, oxides of nitrogen and C2H2), which are too few to judge, the two are off by 12.5% and 20.6%, or 16.1% and 19.5% with a rough value for SiMe4.", "The rates, and the cross sections away from the peak, aren't checked.", "On 240 measured photoelectron bands up to 20 eV, of 50 small closed-shell molecules with no metal (matched in order), G₀W₀ is off by a mean of 0.24 eV (1.6%) and at most 1.0 eV, which passes the limit of 3% that was set beforehand. On 58 measured first bands of closed shells, many with heavy atoms, G₀W₀ is off by a mean of 0.15 eV (1.3%) and at most 0.5 eV, which passes the limit of 3% that was set beforehand. Radicals' aren't checked.", "On 16 measured polarisabilities (of hydrides, halides, three metallocenes and OsO4), ωB97M-V is off by a mean of 0.31 Å³ (3.6%), which passes the limit of 6% that was set beforehand, as do its trends. It had no case like this one, so this counts as unchecked."], "vertical_ionisation_energy_eV": {"ωB97M-V": 8.13, "PBE0-D3(BJ)": 7.7, "r²SCAN-D4": 7.45, "B2GP-PLYP-D3(BJ)": 7.94}, "Hartree–Fock_orbitals_[binding_eV,kinetic_eV,electrons]": [[9.3, 44.9, 2, "moved to the ionisation energy"], [9.9, 39.1, 2], [12.0, 30.2, 2], [12.3, 23.5, 2], [12.8, 38.0, 4], [14.0, 32.7, 4], [14.7, 28.1, 6], [16.3, 35.0, 4], [16.8, 26.9, 4], [17.1, 30.0, 2], [18.2, 30.0, 2], [22.7, 42.7, 4], [25.9, 37.8, 4], [28.6, 33.7, 2], [31.5, 193.0, 4], [32.4, 345.0, 6], [33.0, 208.1, 2], [33.2, 186.9, 2], [123.5, 166.7, 6], [179.4, 88.5, 2], [306.2, 436.0, 8], [423.0, 601.9, 4]], "BEB_cross_section_Å²": {"10 eV": 0.334, "12 eV": 0.914, "15 eV": 2.65, "20 eV": 7.05, "30 eV": 13.7, "50 eV": 19.4, "70 eV": 20.8, "100 eV": 20.4, "200 eV": 16.4, "500 eV": 9.88, "1000 eV": 6.08}, "its_peak": {"eV": 76, "Å²": 20.8}, "BEB_rate_coefficient_for_Maxwellian_electrons_m³_per_s": {"kT = 2 eV": {"value": 5.7e-16, "with_the_methods'_highest_and_lowest_ionisation_energies": [5.7e-16, 7.7e-16]}, "kT = 3 eV": {"value": 4.1e-15, "with_the_methods'_highest_and_lowest_ionisation_energies": [4.1e-15, 4.9e-15]}, "kT = 5 eV": {"value": 2.6e-14, "with_the_methods'_highest_and_lowest_ionisation_energies": [2.6e-14, 2.8e-14]}, "kT = 10 eV": {"value": 1.4e-13, "with_the_methods'_highest_and_lowest_ionisation_energies": [1.4e-13, 1.4e-13]}}, "on_G₀W₀'s_levels": {"G₀W₀_levels_[binding_eV,kinetic_eV,electrons,make-up]": [[8.3, 47.5, 2, "76% N 2p"], [9.0, 39.9, 2, "61% N 2p"], [11.2, 32.5, 2, "81% Cl 3p"], [11.6, 24.3, 2, "87% Cl 3p"], [11.8, 40.8, 2, "32% N 2p, 24% C 2p"], [12.0, 39.8, 2, "48% Cl 3p, 20% N 2p"], [13.2, 33.1, 4, "52% C 2p, 33% H 1s"], [13.9, 28.7, 6, "50% C 2p, 32% H 1s"], [15.2, 36.4, 4, "47% C 2p, 28% N 2p"], [15.5, 27.5, 4, "51% C 2p, 24% H 1s"], [15.9, 31.1, 2, "44% C 2p, 25% N 2p"], [16.8, 31.6, 2, "33% C 2p, 29% N 2p"], [20.2, 48.2, 4, "30% H 1s, 22% C 2s"], [23.0, 42.1, 4, "47% C 2s, 31% H 1s"], [24.3, 134.9, 2, "53% Cl 3s, 33% Ga 3d"], [26.2, 329.9, 6, "92% Ga 3d"], [26.3, 226.4, 2, "65% Ga 3d, 29% Cl 3s"], [26.4, 353.3, 2, "100% Ga 3d"], [27.8, 66.6, 4, "42% N 2s, 22% C 2s"], [105.5, 165.5, 6, "100% Ga 3p", "DFT's"], [156.3, 87.8, 2, "99% Ga 3s", "DFT's"], [280.2, 435.5, 8, "99% C 1s", "DFT's"], [392.0, 601.4, 4, "100% N 1s", "DFT's"]], "BEB_cross_section_Å²": {"10 eV": 0.406, "12 eV": 1.15, "15 eV": 3.45, "20 eV": 8.56, "30 eV": 15.9, "50 eV": 21.9, "70 eV": 23.2, "100 eV": 22.6, "200 eV": 18.2, "500 eV": 10.9, "1000 eV": 6.7}, "its_peak": {"eV": 74, "Å²": 23.2}, "BEB_rate_coefficient_for_Maxwellian_electrons_m³_per_s": {"kT = 2 eV": 7e-16, "kT = 3 eV": 5.1e-15, "kT = 5 eV": 3.2e-14, "kT = 10 eV": 1.6e-13}, "agreement": "Its first level, at 8.33 eV, is 2% above ωB97M-V's vertical ionisation energy. Its peak is 11% above that on Hartree–Fock's levels, and its rate at kT = 3 eV is 23% above theirs."}, "in_ωB97M-V": {"dipole_moment_D": 2.51, "mean_polarisability_Å³": 16.6}, "atoms_in_ωB97X-D3(BJ)_Å": "Ga 0.000 0.000 0.000; Cl -1.928 0.927 0.212; C -0.361 -1.428 2.449; N 0.413 -1.255 1.235; C 1.521 -2.180 1.120; H 0.257 -1.252 3.351; H -1.207 -0.726 2.474; H -0.770 -2.454 2.521; H 2.016 -2.089 0.143; H 1.174 -3.227 1.215; H 2.284 -2.014 1.906; C 2.417 0.283 -1.549; N 1.007 0.571 -1.389; C 0.459 1.383 -2.458; H 2.818 -0.241 -0.669; H 3.001 1.217 -1.667; H 2.616 -0.344 -2.440; H -0.602 1.602 -2.275; H 0.994 2.349 -2.542; H 0.540 0.872 -3.437", "run_times": ["ωB97X-D3(BJ) relaxations of a neutral species, with its vibrations, and its single points in four functionals and with spin–orbit coupling, and its ions at that structure, its Hartree–Fock orbitals and its dipole in small fields, in PySCF (20 atoms): 1,018 s on 8 vCPUs (AMD EPYC).", "ωB97X-D3(BJ) single points of a neutral and its cation, with the neutral's Hartree–Fock orbitals and G0W0 levels, in PySCF (20 atoms): 241 s on 8 vCPUs (AMD EPYC)."]}